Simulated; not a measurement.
{"formula": "FeNi5Pt2", "space_group": "I4/mmm", "property": "magnetocrystalline anisotropy and orbital moments", "method": {"name": "r²SCAN with spin–orbit coupling, in the projected form, by second variation, summed by tetrahedra", "program": "dft", "known_error": "On 20 ferromagnetic metals in our tests, given their measured structures and orders, it had the measured easy direction for 16 and the anisotropy constant within a factor of two for 10, but another order can reverse its sign. r²SCAN has no unique form for spins that can tilt. On 60 random magnets with small cells, in the DFT code but with smearing, older PAW data and coarser k-meshes, the spin–orbit part in its multicollinear form, which we trust less, differed from the projected form's by a median of 21%, and had the other sign for 6. In the projected form, second variation came within 10% of self-consistent runs for 56 of the 58 of those that had both."}, "notes": ["With so heavy an element, second variation can be a third off a self-consistent result.", "The anisotropy is for 0 K, and includes the dipolar energy. We haven't tested the orbital moments against measurements.", "An element's sites are numbered as they come in the structure.", "The remaining notes are on the crystal's structure and ground state.", "r²SCAN puts the magnetic metals Cr, Fe and Co too low in energy beside many of their compounds, so one that has been made can seem unstable, most of all where that element is among its competing phases.", "r²SCAN can give a metal moments that are too large, or that the real one lacks, and can choose the wrong order."], "caution": "The crystal's structure or ground state is in some doubt; see the notes after the results.", "structure": {"cell": {"a": 3.71, "c": 14.017}, "sites": [["Fe", "2a", 0, 0, 0], ["Ni", "2b", 0, 0, 0.5], ["Ni", "8g", 0, 0.5, 0.116], ["Pt", "4e", 0, 0, 0.2535]], "relaxed_in": "r²SCAN", "starting_structure": "a calculated one from the Alexandria database"}, "values": {"anisotropy_constant_MJ_per_m3": -1.19, "anisotropy_energy_meV_per_magnetic_atom": -0.12, "easy_plane_at_right_angles_to": "c", "direction_is_clear_of_the_k_point_error": true, "field_that_turns_it_out_of_the_plane_T": 3.3, "spin_magnetisation_T": 0.9, "orbital_moments_μB": {"spins along c": {"Fe": 0.048, "Ni1": 0.055, "Ni2": 0.043, "Pt": 0.063}, "spins along a": {"Fe": 0.049, "Ni1": 0.046, "Ni2": 0.031, "Pt": 0.083}}}, "ground_state": {"method": "r²SCAN", "program": "dft", "energy_above_hull_meV_per_atom": 65, "magnetic_order": "ferromagnetic"}, "notes_on_the_results": {"notes": ["Spin–orbit coupling is added to the collinear state by second variation. In r²SCAN the spin moments within atomic spheres are Fe 3.20, Ni1 0.81, Ni2 0.87, Pt 0.22 μB. The magnetic atoms are taken to be those of Fe, Ni1 and Ni2.", "The spins lie in the plane at right angles to c. Along c they cost 0.120 meV per magnetic atom more, so K = −1.19 MJ/m³, to within about 0.21 from the k-points and how they are summed.", "In meV per magnetic atom, the energy along a less that along c is made of −0.076 from spin–orbit coupling in second variation with smearing, −0.035 from removing the smearing and −0.009 from the dipolar fields between the atoms (without a sample's shape). Half the change in each element's spin–orbit energy is Fe −0.004, Ni −0.005, Pt +0.054. That splits what two elements cause together equally between them, and would add up to the first part if second order were exact. Here the shares add up to +0.046, which is far from it, so they are at best a rough guide to which element causes the anisotropy.", "Orbital moments are means over a site's atoms, projected on orthogonalised (Löwdin) atomic orbitals, in second variation, and positive where parallel to the atom's spin.", "As a magnet it has no easy axis, and so no magnetic hardness.", "The dipolar part is summed over the spin density of the run without spin–orbit coupling. It leaves out each atom's field on itself, taking an atom to be all the points that lie nearest to it.", "In its projected form, r²SCAN sees the spin density only along the direction that is being tested, so a tilt of the spins away from that direction has no exchange field.", "By the DFT code's own check, second variation's spin–orbit part may be off even in sign, through terms of higher order in the coupling or too coarse a k-mesh.", "The finest k-mesh has 13,824 points. The directions' energies are summed on it by tetrahedra, which have no smearing but converge more slowly with the k-mesh. The density, the spin and orbital moments and the elements' shares have a Gaussian smearing of 0.1 eV. The PAW data and the cutoff, of 627 eV, are the defaults of the DFT code.", "The remaining notes are on the crystal's structure and ground state.", "Another structure of this formula, one from Alexandria in space group Pbam, lies 63 meV per atom below the crystal."]}, "run_times": {"this_property": ["r²SCAN single point (8 atoms, 512 k-points, spin-polarised): 53 s on 4 vCPUs (Intel Xeon).", "NumPy and SciPy, dipolar sum over the spin density: 7 s on 4 vCPUs (Intel Xeon).", "r²SCAN single point with force-theorem magnetic anisotropy, continued from the converged state, 3 runs (8 atoms, 512 k-points, spin-polarised): from 2.2 min to 17 min (13,824-point k-mesh for the non-self-consistent bands) on 4 vCPUs (Intel Xeon), summing to 27 min.", "Together these used 1.9 vCPU-hours."]}}